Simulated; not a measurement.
{"formula": "GdRh2", "space_group": "Fd-3m", "property": "relaxed structure and ground state", "method": {"name": "r²SCANh", "program": "dft", "in_general": "The crystal is relaxed with density functional theory in a plane-wave PAW code, using r²SCANh, a hybrid of r²SCAN with a tenth of exact exchange, with spin. DFT starts from a learned potential's guess (PET-MAD or PET-OMat) where that lies near the starting structure, and from the starting structure too where the guess goes far. A few collinear magnetic orders are tried wherever a moment survives, and the relaxation keeps the starting symmetry unless such an order lowers it. All this is at 0 K, for perfectly ordered crystals, without zero-point energy, spin–orbit coupling, a Hubbard U or long-range dispersion forces. Here r²SCAN relaxes each crystal first and searches its magnetic orders. r²SCANh then relaxes it again on a coarser k-mesh, and its energy is corrected to the usual mesh by the change that r²SCAN shows between the two. That leaves an error of about 2 meV per atom in an insulator, and up to 20 in a metal. Where both functionals give a crystal no moments and a gap of over 0.15 eV, and r²SCAN shows that the coarser mesh displaces its structure, that is corrected in the same way."}, "notes": ["r²SCANh began from r²SCAN's result, and ran on a coarser k-mesh. Its energy is corrected to the usual mesh by the change that r²SCAN shows between the two, which in a metal leaves it uncertain by 5 to 20 meV per atom."], "values": {"volume_Å3_per_atom": 17.64, "density_g_per_cm3": 11.39, "formation_energy_eV_per_atom": -0.78, "band_gap_eV": 0.0, "magnetic_order": "ferromagnetic", "net_spin_moment_μB_per_formula_unit": 6.8, "largest_atomic_spin_moment_μB": 7.17}, "structure": {"origin_choice": 2, "cell": {"a": 7.509}, "sites": [["Gd", "8a", 0.125, 0.125, 0.125], ["Rh", "16d", 0.5, 0.5, 0.5]], "relaxed_in": "r²SCANh", "starting_structure": "a calculated one from the Materials Project", "before_relaxation": {"space_group": "Fd-3m", "origin_choice": 2, "cell": {"a": 7.531}, "sites": [["Gd", "8a", 0.125, 0.125, 0.125], ["Rh", "16d", 0.5, 0.5, 0.5]]}}, "notes_on_the_results": {"notes": ["Relaxed GdRh₂: space group Fd-3m, 6 atoms in the primitive cell, 17.64 Å³ per atom, 11.39 g/cm³", "Neighbours: Gd has 12 Rh at 3.11 Å and 4 Gd at 3.25 Å. Rh has 6 Rh at 2.65 Å and 6 Gd at 3.11 Å [icosahedron].", "Formation energy: −0.780 eV per atom, from ferromagnetic hcp Gd (space group P6_3/mmc) and fcc Rh (space group Fm-3m).", "Magnetism: undecided, since r²SCANh can't rank its best parallel and opposed orders. The results here are for the one that is ferromagnetic, with a net moment of 6.80 μB per formula unit (μ₀M = 1.497 T). The moments within atomic spheres, whose radii are about 0.4 of each atom's shortest bond and so grow with it, are Gd 7.17, Rh −0.29 μB. The opposed moments on Rh are too small to count in the order's name, and over 0.5 μB they would make it ferrimagnetic. r²SCAN searched the magnetic orders from six collinear starts, and its best with opposed spins was then relaxed in r²SCANh too. In r²SCANh that lies 21 meV per Gd above parallel spins, give or take 60 on these k-meshes, which is too little to rank them. In r²SCAN itself, the best order with opposed spins lies 17.1 meV per Gd above parallel spins.", "r²SCAN had relaxed the crystal to 17.74 Å³ per atom.", "Band gap (r²SCANh): none, so it is a metal."]}, "run_times": {"this_calculation": ["r²SCAN single point, 11 runs (spin-polarised): from 6 s (6 atoms, 5×5×5 k-mesh) to 26 s (12 atoms, 256 k-points, light settings) on 4 vCPUs, summing to 2.6 min.", "r²SCAN single point, 4 runs (spin-polarised): from 11 s (12 atoms, 500 k-points) to 27 s (24 atoms, 108 k-points, light settings) on 16 vCPUs (AMD EPYC), summing to 67 s.", "r²SCAN relaxation (6 atoms, 7×7×7 k-mesh, spin-polarised, 5 steps): 14 s on 4 vCPUs (AMD EPYC).", "r²SCANh single point, 4 runs (spin-polarised): from 41 s (6 atoms, 128 k-points) to 3.0 min (12 atoms, 64 k-points) on 16 vCPUs, summing to 7.0 min.", "PBEsol+U single point, 3 runs (spin-polarised): from 5 s (6 atoms, 3×3×3 k-mesh) to 14 s (12 atoms, 16 k-points) on 4 vCPUs (Intel Xeon), summing to 24 s.", "PBEsol+U search for the lowest filling of the orbitals, 2 runs (spin-polarised, light settings): 7 s (6 atoms, 3×3×3 k-mesh) and 70 s (12 atoms, 16 k-points) on 4 vCPUs (Intel Xeon).", "PBEsol+U single point (12 atoms, 16 k-points, spin-polarised): 8 s on 4 vCPUs (Intel Xeon).", "r²SCANh relaxation, 2 runs (spin-polarised, 4 steps): 3.6 min (6 atoms, 128 k-points) and 5.9 min (12 atoms, 64 k-points) on 16 vCPUs (AMD EPYC).", "Together these used 5.0 vCPU-hours."]}}